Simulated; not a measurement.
{"formula": "C16H36N4NiO4P2S4", "space_group": "P-1", "property": "band gap", "method": {"name": "HSE06, without phonons or spin–orbit coupling, but for the values that name the coupling", "program": "dft", "known_error": ""}, "notes": ["If this gap lies between the filled and the empty d levels of Ni, HSE06 may overstate it, since in pyrite it sets such levels over 1 eV farther apart than GW does (Zhang and Jiang, 2021, Front. Chem. 9, 747972).", "Coordinates of k are in the reciprocal axes of the conventional cell."], "values": {"band_gap_eV": 3.39, "gap_type": "indirect, but nearly direct", "valence_top_at": "zone-boundary point k = (0.5, −0.5, 0.5)", "conduction_bottom_at": "Γ", "least_direct_gap_eV": 3.41, "least_direct_gap_at": "zone-boundary point k = (0.5, 0, 0)", "band_gap_with_spin_orbit_eV": 3.37}, "structure": {"cell": {"a": 8.538, "b": 8.676, "c": 9.482, "alpha": 93.85, "beta": 90.23, "gamma": 110.48}, "sites": [["N", "2i", 0.1009, 0.5876, 0.2229], ["N", "2i", 0.2197, 0.8616, 0.2792], ["H", "2i", 0.0361, 0.4925, 0.1534], ["H", "2i", 0.1284, 0.015, 0.5139], ["H", "2i", 0.1473, 0.6003, 0.4419], ["H", "2i", 0.1573, 0.4224, 0.3413], ["H", "2i", 0.1672, 0.3101, 0.5514], ["H", "2i", 0.1842, 0.2326, 0.7164], ["H", "2i", 0.2639, 0.723, 0.8436], ["H", "2i", 0.2759, 0.5229, 0.8344], ["H", "2i", 0.2891, 0.9905, 0.727], ["H", "2i", 0.3222, 0.6165, 0.3374], ["H", "2i", 0.3539, 0.9118, 0.5691], ["H", "2i", 0.3465, 0.6503, 0.6917], ["H", "2i", 0.3673, 0.3519, 0.6319], ["H", "2i", 0.3643, 0.2335, 0.9189], ["H", "2i", 0.4101, 0.3494, 0.1638], ["H", "2i", 0.4458, 0.807, 0.0765], ["H", "2i", 0.4775, 0.1072, 0.649], ["H", "2i", 0.4404, 0.6004, 0.0701], ["Ni", "1a", 0, 0, 0], ["C", "2i", 0.1207, 0.7421, 0.1931], ["C", "2i", 0.1869, 0.555, 0.343], ["C", "2i", 0.2422, 0.2592, 0.6142], ["C", "2i", 0.2534, 0.1035, 0.542], ["C", "2i", 0.3495, 0.0233, 0.6266], ["C", "2i", 0.3387, 0.6496, 0.8065], ["C", "2i", 0.4894, 0.2817, 0.1232], ["C", "2i", 0.4915, 0.2765, 0.9637], ["P", "2i", 0.2634, 0.0538, 0.2642], ["O", "2i", 0.3421, 0.149, 0.409], ["O", "2i", 0.411, 0.1098, 0.1595], ["S", "2i", 0.0098, 0.7561, 0.041], ["S", "2i", 0.0683, 0.1203, 0.2139]], "relaxed_in": "r²SCAN+rVV10", "starting_structure": "a measured one from the Crystallography Open Database"}, "ground_state": {"method": "r²SCAN+rVV10", "program": "dft", "energy_above_hull_meV_per_atom": 133, "band_gap_eV": 1.66, "magnetic_order": "none"}, "notes_on_the_results": {"notes": ["The gap with spin–orbit coupling is HSE06's, less the 0.02 eV that the coupling takes from the gap in r²SCAN on this structure."]}, "run_times": {"this_property": ["HSE06 single point with band energies (67 atoms, 18 k-points, bands at 6 k-points): 34 s on 32 vCPUs (AMD EPYC).", "r²SCAN single point, 2 runs (67 atoms): 10 s (18 k-points) and 32 s (64 k-points) on 16 vCPUs.", "r²SCAN single point with band energies, 2 runs (67 atoms, 18 k-points): 15 s (bands at 29 k-points) and 96 s (bands at 106 k-points) on 16 vCPUs.", "r²SCAN+SOC single point with band energies (67 atoms, 18 k-points, with a search for the band edges over many further k-points): 24 s on 16 vCPUs (AMD EPYC).", "Together these used 65 vCPU-minutes.", "Of these, the runs added for a study of the band edges with spin–orbit coupling (methods run: r²SCAN, r²SCAN+SOC) used 47 vCPU-minutes.", "A calculation may also rest on runs that weren't added for it."]}}